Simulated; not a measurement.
{"material": "amorphous AlN", "defect": "Ta in place of Al", "method": "These results are calculated by density functional theory, in the hybrid HSE06 unless a key names another functional. The film is modelled by 6 periodic cells, with no surface, which were chosen from 12 for a low energy and a wide gap. First the learned potential PET-MAD-S 1.6 quenched them from the melt at about 100 K/ps, with springs to keep hot anions from pairing. r²SCAN then aged each by keeping whichever of over 100 local disturbances lowered it, and r²SCAN+rVV10 relaxed it to zero stress. Plain r²SCAN then relaxed its atoms once more. Each site is a random Al atom of a cell. The film only relaxes about the defect, and isn't melted or annealed with it, so an impurity that was there during growth may be bonded otherwise. Our plane-wave PAW DFT code relaxed each charge at fixed volume and spin, first in r²SCAN (500 eV) from distorted starts and from the neighbouring charges' structures, and then in HSE06 (450 eV) from the best of those, at the k-point (¼, ¼, ¼), with Γ too for the band edges. Spin–orbit coupling and zero-point motion are left out. Charged cells have Kumagai and Oba's correction, and vertical levels that of Gake et al., both in our own code, with the film's dielectric constants from perturbation theory in r²SCAN, at Γ in one to three of its cells.", "known_error": "In our tests, mostly on vacancies, H and main-group guests in oxides and nitrides, a site's thermodynamic level in HSE06 moved by 0.05 eV in VASP at the same structures (root mean square), by 0.2 in a cell four times as large, and by 0.2 with 60% more starts, which moved a mean of six sites by 0.1. Most hardly moved, and a few by 1 eV or more. Those starts moved HSE06's vertical levels by 0.4 eV, and formation energies in both HSE06 and r²SCAN by 0.2, apart from two sites in Si₃N₄. Where we compared them, HSE06's gaps of such cells lay from about 1.5 eV under measured ones (SiO₂ and AlN) to about 1 over (Nb₂O₅), so whether a level near an edge is in a real film's gap isn't settled.", "check_against_measurements": "We found no measured level of an identified defect in an amorphous nitride. In HSE06, eleven vertical levels in amorphous oxides were 0.9 eV from measured absorption, photoemission and detrapping energies (root mean square), which misses our bar of 0.6, though an absorption also has the attraction that these leave out. The error in a change was 1.2 eV, against 2.1 for predicting none. HSE06's thermodynamic levels in two silicate glasses failed against redox potentials in melts: under 80% of pairs were in order, and changes were worse than predicting none. A melt compensates each charge and these cells don't, and the errors follow the defect's charge, by about 1 eV for each unit.", "definitions": "A level is the Fermi level at which two relaxed charges are equal in energy, whatever barrier lies between them. A vertical level keeps the atoms of its first charge, and has no attraction between electron and hole. Each method's edges are its own highest filled and lowest empty levels of the same cell with nothing added. They can be tail states, and they and the film's own traps can lie on the miscoordinated atoms that a fast quench leaves. U is the level at which a charge gains an electron less that at which it loses one. It is given only at sites where every carrier is on or beside the defect, and the spin on the Ta changes in both steps with no bond between anions made or broken, so its mean needn't be the difference of the mean levels. A carrier counts as spread if under about half of it lies in a sphere of 15 atoms' volume. So small a cell can't hold a shallow, hydrogen-like state. A state with no unpaired electron is spin-restricted. Each method has its own state of each charge, which is the lowest that it found, except that one with a spread carrier has to be 0.7 eV lower to count, and one with a carrier trapped elsewhere 0.5 eV. Charges that weren't tried can be lower, as the film itself can trap further carriers. A bond is any contact within 0.45 Å of the covalent radii's sum that no third atom bridges at over 80°. Formation energies have the Fermi level at the method's own valence edge, and exchange atoms with bcc Ta and fcc Al. They leave out what the glass itself gained, where undoing the defect shows a gain. If the Ta held all the change, its formal valence would be the charge plus 3. An atom's spin or share is that in its Voronoi cell.", "charges_tried": ["+2", "+1", "0", "−1"], "site": "3 of 6", "place_angstrom": [1.28, 0.94, 7.89], "bonds_of_the_Al_that_was_there_in_r2scan": "N at 1.84, N at 1.84, N at 1.90, N at 1.90 Å", "the_host_cells_atoms_by_number_of_bonds_in_r2scan": {"Al": {"4": 52, "5": 2}, "N": {"3": 3, "4": 48, "5": 3}}, "structure_before_relaxing_made_from_the_r2scan_host": {"lattice_angstrom": [[10.705, 0.008, -0.05], [0.007, 10.596, -0.036], [-0.052, -0.034, 10.426]], "positions_angstrom": {"Al1": [0.18, 5.6, 6.19], "Al2": [9.74, 8.95, 0.03], "Al3": [0.81, 7.41, 4.49], "Al4": [8.64, 6.79, 5.51], "Al5": [7.85, 10.58, 8.71], "Al6": [9.98, 5.23, 3.28], "Al7": [3.62, 3.82, 0.92], "Al8": [7.0, 4.4, 2.62], "Al9": [1.84, 9.58, 0.05], "Al10": [10.07, 8.92, 7.12], "Al11": [5.59, 8.86, 8.34], "Al12": [6.46, 2.64, 7.84], "Al13": [5.96, 7.33, 3.9], "Al14": [3.19, 8.7, 2.7], "Al15": [0.47, 6.68, 9.17], "Al16": [4.3, 9.15, 5.43], "Al17": [2.91, 1.41, 4.51], "Al18": [7.41, 5.04, 7.98], "Al19": [2.12, 4.31, 3.84], "Al20": [-0.01, 2.29, 3.28], "Al21": [10.33, 1.39, 9.77], "Al22": [5.8, 7.03, 6.64], "Al23": [6.03, 1.78, 0.34], "Al24": [1.86, 9.56, 5.66], "Al25": [9.73, 3.55, 8.34], "Al26": [4.44, 5.4, 8.62], "Al27": [6.27, 4.8, 10.29], "Al28": [8.94, 8.24, 2.96], "Al29": [2.64, 1.92, 9.81], "Al30": [7.32, 9.58, 5.58], "Al31": [3.19, 8.3, 8.06], "Al32": [1.85, 4.06, 8.41], "Al33": [8.57, 0.94, 3.85], "Al34": [0.53, 4.23, 0.77], "Al35": [9.81, 0.95, 6.47], "Al36": [3.13, 6.24, 6.01], "Al37": [5.68, 10.45, 3.06], "Al38": [5.76, 1.91, 4.73], "Al39": [8.4, 3.54, 5.39], "Al40": [3.64, 7.24, 0.07], "Al41": [3.62, 3.23, 6.63], "Al42": [4.62, 9.96, 0.2], "Al43": [8.93, 6.2, 0.75], "Al44": [4.25, 5.97, 2.02], "Al45": [0.58, 10.03, 2.76], "Al46": [4.13, 0.78, 7.37], "Al47": [8.62, 3.26, 1.11], "Al48": [0.91, 7.22, 1.64], "Al49": [5.06, 4.71, 4.13], "Al50": [3.23, 1.11, 2.06], "Al51": [6.83, 8.67, 0.51], "Al52": [8.11, 7.39, 8.66], "Al53": [8.48, 0.32, 1.46], "N54": [9.85, 3.17, 10.23], "N55": [0.58, 10.27, 6.71], "N56": [6.72, 3.4, 0.99], "N57": [0.59, 3.99, 2.74], "N58": [9.0, 1.91, 2.27], "N59": [4.45, 5.41, 0.15], "N60": [7.79, 5.81, 9.69], "N61": [6.46, 10.6, 1.27], "N62": [7.19, 8.9, 9.14], "N63": [4.9, 6.19, 5.27], "N64": [6.61, 1.32, 9.07], "N65": [4.46, 1.24, 3.45], "N66": [10.4, 7.02, 3.04], "N67": [0.54, 9.0, 1.15], "N68": [2.75, 3.11, 5.08], "N69": [5.2, 2.13, 6.54], "N70": [2.11, 7.81, 9.44], "N71": [4.82, 8.82, 3.64], "N72": [5.82, 8.92, 6.45], "N73": [8.43, 8.01, 1.15], "N74": [1.66, 8.97, 3.89], "N75": [5.11, 8.23, 0.43], "N76": [7.69, 7.96, 4.39], "N77": [6.9, 0.4, 4.43], "N78": [9.37, 5.09, 5.05], "N79": [5.91, 5.89, 2.78], "N80": [3.18, 10.01, 1.32], "N81": [4.1, 2.0, 0.57], "N82": [2.02, 3.67, 10.25], "N83": [10.42, 1.91, 7.93], "N84": [4.74, 7.16, 8.19], "N85": [9.12, 0.07, 10.19], "N86": [3.3, 0.11, 5.81], "N87": [2.81, 7.11, 1.82], "N88": [0.28, 5.02, 7.99], "N89": [6.64, 3.56, 4.31], "N90": [1.51, 1.14, 3.07], "N91": [8.14, 3.51, 7.27], "N92": [2.87, 8.1, 6.28], "N93": [10.35, 7.49, 5.97], "N94": [7.57, 6.6, 7.03], "N95": [9.39, 10.05, 2.99], "N96": [3.17, 4.89, 7.42], "N97": [8.66, 4.9, 2.04], "N98": [3.66, 4.38, 2.74], "N99": [1.35, 0.59, 9.76], "N100": [5.85, 4.27, 8.54], "N101": [9.58, 2.03, 4.94], "N102": [4.12, 9.98, 8.68], "N103": [2.76, 2.12, 7.95], "N104": [9.89, 8.01, 8.79], "N105": [0.11, 6.04, 0.43], "N106": [8.57, 10.18, 6.89], "N107": [1.65, 5.79, 4.98], "Ta108": [1.28, 0.94, 7.89]}}, "gap_in_hse06_ev": 3.42, "gap_in_r2scan_ev": 2.65, "levels": [{"charges": "+2/+1", "above_valence_edge_in_hse06_ev": 1.77, "below_conduction_edge_in_hse06_ev": 1.65, "above_valence_edge_in_r2scan_ev": 1.15}, {"charges": "+1/0", "above_valence_edge_in_hse06_ev": 2.37, "below_conduction_edge_in_hse06_ev": 1.06, "above_valence_edge_in_r2scan_ev": 1.74}, {"charges": "0/−1", "above_valence_edge_in_hse06_ev": 2.93, "below_conduction_edge_in_hse06_ev": 0.5, "above_valence_edge_in_r2scan_ev": 2.34}], "vertical_levels": [{"from_charge": "+2", "to_charge": "+1", "above_valence_edge_in_hse06_ev": 2.58, "below_conduction_edge_in_hse06_ev": 0.84}, {"from_charge": "+1", "to_charge": "+2", "above_valence_edge_in_hse06_ev": 0.79, "below_conduction_edge_in_hse06_ev": 2.63}, {"from_charge": "+1", "to_charge": "0", "above_valence_edge_in_hse06_ev": 3.33, "below_conduction_edge_in_hse06_ev": 0.1}, {"from_charge": "0", "to_charge": "+1", "above_valence_edge_in_hse06_ev": 0.85, "below_conduction_edge_in_hse06_ev": 2.58}, {"from_charge": "0", "to_charge": "−1", "above_valence_edge_in_hse06_ev": 3.67, "below_conduction_edge_in_hse06_ev": -0.24, "notes_on_hse06": ["Here it lies within the conduction band."]}, {"from_charge": "−1", "to_charge": "0", "above_valence_edge_in_hse06_ev": 2.12, "below_conduction_edge_in_hse06_ev": 1.3}], "u_by_charge_in_hse06_ev": {"+1": 0.59, "0": 0.56}, "states_in_hse06": [{"charge": "+2", "unpaired_electrons": 0, "lowest_of_the_charges_tried_at_fermi_levels": "below 1.77 eV", "formation_energy_in_r2scan_ev": -0.09, "correction_included_in_hse06_ev": 1.05, "bonds_of_the_added_Ta": "N at 1.95, N at 2.00, N at 2.01, N at 2.01, N at 2.30 Å", "unpaired_electrons_tried_in_either_method": [0], "starts": {"HSE06": 1, "r²SCAN": 8}, "largest_force_ev_per_angstrom": 0.019, "relaxed_positions_of_atoms_that_moved_over_0.15_angstrom": {"Al11": [5.49, 8.63, 8.83], "Al16": [4.22, 9.27, 5.48], "Al22": [5.8, 7.21, 6.67], "Al46": [4.99, 0.44, 7.55], "N55": [0.46, 10.19, 6.59], "N64": [6.39, 1.17, 8.91], "N72": [5.71, 9.24, 6.58], "N75": [5.12, 8.28, 0.29], "N83": [10.6, 1.88, 7.83], "N86": [3.04, 0.19, 6.03], "N103": [2.75, 2.38, 8.07], "Ta108": [1.61, 0.84, 7.71]}}, {"charge": "+1", "unpaired_electrons": 1, "carriers": "on or beside the defect", "lowest_of_the_charges_tried_at_fermi_levels": "above 1.77 eV and below 2.37 eV", "formation_energy_in_r2scan_ev": 1.06, "correction_included_in_hse06_ev": 0.38, "bonds_of_the_added_Ta": "N at 2.01, N at 2.08, N at 2.09, N at 2.09, N at 2.23, Al at 3.35 Å", "atoms_with_most_spin": [{"atom": "Ta108", "spin": 0.62}], "unpaired_electrons_tried_in_either_method": [1], "starts": {"HSE06": 1, "r²SCAN": 11}, "largest_force_ev_per_angstrom": 0.029, "relaxed_positions_of_atoms_that_moved_over_0.15_angstrom": {"Al16": [4.26, 9.25, 5.53], "Al24": [1.78, 9.44, 5.58], "Al46": [4.65, 0.94, 7.87], "N55": [0.43, 10.22, 6.48], "N64": [6.34, 1.27, 8.95], "N83": [10.62, 1.86, 7.87], "N86": [3.06, 0.16, 6.03], "N103": [3.06, 2.17, 8.13], "Ta108": [1.65, 0.72, 7.67]}}, {"charge": "0", "unpaired_electrons": 0, "carriers": "on or beside the defect", "lowest_of_the_charges_tried_at_fermi_levels": "above 2.37 eV and below 2.93 eV", "formation_energy_in_r2scan_ev": 2.8, "bonds_of_the_added_Ta": "N at 2.02, N at 2.03, N at 2.09, N at 2.13, N at 2.41, Al at 3.15 Å", "other_minima": [{"uncorrected_energy_over_this_in_hse06_ev": 0.48, "unpaired_electrons": 2}], "unpaired_electrons_tried_in_either_method": [0, 2], "starts": {"HSE06": 2, "r²SCAN": 14}, "largest_force_ev_per_angstrom": 0.005, "relaxed_positions_of_atoms_that_moved_over_0.15_angstrom": {"Al7": [3.64, 3.95, 1.03], "Al9": [1.85, 9.86, 0.03], "Al15": [0.26, 6.67, 9.15], "Al24": [1.8, 9.45, 5.57], "Al25": [9.93, 3.5, 8.27], "Al29": [2.63, 2.24, 9.85], "Al31": [2.9, 8.3, 8.12], "Al32": [1.98, 4.96, 8.69], "Al40": [3.63, 7.07, -0.04], "Al42": [4.63, 9.81, 0.31], "Al44": [4.39, 6.12, 1.99], "Al46": [4.62, 0.88, 7.84], "N55": [0.46, 10.22, 6.5], "N64": [6.32, 1.25, 8.94], "N70": [2.14, 6.9, 9.15], "N75": [5.07, 8.06, 0.63], "N81": [4.03, 2.14, 0.69], "N82": [2.06, 3.94, 10.29], "N83": [10.61, 1.78, 7.91], "N86": [3.09, 0.12, 6.02], "N98": [3.72, 4.53, 2.82], "N99": [1.37, 0.91, 9.96], "N102": [4.14, 9.91, 8.86], "N103": [3.08, 1.97, 8.11], "Ta108": [1.63, 0.58, 7.88]}}, {"charge": "−1", "unpaired_electrons": 1, "carriers": "on or beside the defect", "lowest_of_the_charges_tried_at_fermi_levels": "above 2.93 eV", "formation_energy_in_r2scan_ev": 5.15, "correction_included_in_hse06_ev": -0.01, "bonds_of_the_added_Ta": "N at 2.07, N at 2.08, N at 2.20, N at 2.21, N at 2.48, Al at 2.83, N at 2.84 Å", "atoms_with_most_spin": [{"atom": "Ta108", "spin": 0.64}], "unpaired_electrons_tried_in_either_method": [1, 3], "starts": {"HSE06": 1, "r²SCAN": 18}, "largest_force_ev_per_angstrom": 0.021, "relaxed_positions_of_atoms_that_moved_over_0.15_angstrom": {"Al7": [3.64, 3.96, 1.03], "Al9": [1.81, 9.9, 0.08], "Al11": [5.45, 8.77, 8.34], "Al15": [0.24, 6.66, 9.15], "Al18": [7.57, 5.02, 8.0], "Al25": [9.94, 3.47, 8.26], "Al26": [4.59, 5.32, 8.55], "Al29": [2.62, 2.26, 9.85], "Al31": [2.7, 8.43, 8.12], "Al32": [1.98, 4.97, 8.68], "Al40": [3.66, 7.07, -0.12], "Al41": [3.54, 3.1, 6.71], "Al42": [4.61, 9.81, 0.3], "Al44": [4.39, 6.15, 1.95], "Al46": [4.62, 0.89, 7.83], "N55": [0.44, 10.22, 6.47], "N64": [6.33, 1.25, 8.94], "N70": [2.13, 6.91, 9.12], "N75": [5.07, 8.07, 0.62], "N81": [4.04, 2.16, 0.69], "N82": [2.06, 3.97, 10.29], "N83": [10.6, 1.75, 7.93], "N86": [3.15, 0.12, 5.98], "N98": [3.71, 4.55, 2.81], "N99": [1.37, 0.96, 10.09], "N100": [6.0, 4.23, 8.52], "N102": [4.11, 9.92, 8.85], "N103": [3.11, 1.96, 8.13], "Ta108": [1.68, 0.47, 7.95]}}]}